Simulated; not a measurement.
{"formula": "DyBi2O4I", "space_group": "P4/mmm", "property": "point defect", "of": {"defect": "I on O's site"}, "method": {"name": "HSE06 supercell at one k-point, with the atoms held where r²SCAN left them after a search in PBEsol, and corrected for its size", "program": "VASP 6.6.1, with our DFT code for the band gap and the permittivities, and pydefect 0.10.1 for the correction"}, "notes": ["Charges from +1 to −1 were calculated, in a supercell of 64 atoms whose images lie 11.1 Å apart. There, at one mean-value k-point, away from Γ, VASP relaxed ten defect structures with PBEsol, and then, with r²SCAN, the best at each charge that the defect held. A relaxation stops, often at its first step in the second functional, once it is predicted to gain under 4 meV more in the first or 8 meV in the second, and that gain is counted. One that runs out of steps may have up to 50 meV left. The size correction (after Kumagai and Oba) uses a static permittivity of 18 to 29 by axis.", "Only the nearest neighbours are listed, so longer bonds may be left out.", "A shallow level's depth isn't the hybrid's own, since the model takes its mass and permittivity from the study in r²SCAN.", "The remaining notes are on the crystal's structure and ground state.", "Dy is calculated as trivalent, with its 4f electrons held in the core, so their moment and levels are left out. Its PAW file is pslibrary's, regenerated with an added f projector that was set by agreement with VASP.", "The gap in r²SCAN is typically 20 to 30% too narrow, by our tests.", "With spin–orbit coupling a gap in r²SCAN is usually too narrow, so it needn't be nearer the real one than the gap without.", "The ground state's values with spin–orbit coupling are our DFT code's without it, plus the changes that VASP finds in r²SCAN, since our DFT code can't add it with our PAW files that hold 4f electrons in the core."], "caution": "Some of these results are doubtful; see the notes after them.", "values": {"host_band_gap_eV": 2.17, "stable_charges": null, "transition_levels": [{"charges": "+1/0", "above_valence_band_eV": 2.17, "below_conduction_band_eV": 0.0, "kind": "shallow donor"}]}, "structure": {"cell": {"a": 3.907, "c": 9.677}, "sites": [["Dy", "1a", 0, 0, 0], ["Bi", "2h", 0.5, 0.5, 0.2543], ["O", "4i", 0, 0.5, 0.1414], ["I", "1b", 0, 0, 0.5]], "relaxed_in": "r²SCAN", "starting_structure": "a measured one from the Crystallography Open Database"}, "ground_state": {"method": "r²SCAN", "program": "our DFT code", "energy_above_hull_meV_per_atom": 0, "magnetic_order_without_4f_moments": "none"}, "notes_on_the_results": {"notes": ["VASP then ran HSE06 on two of the defect's structures and on the perfect cell, with the atoms held. Those are the states that were stable in r²SCAN or might become so, and the hybrid hasn't tested any other charge. The valence-band top is the perfect cell's highest level, moved by r²SCAN's step from its k-point to the true top, and the gap of 2.2 eV is HSE06's by our DFT code. These values leave out spin–orbit coupling, which narrows the ground state's gap by 0.36 eV. The 4f electrons of Dy are held in the core, so any band edge, level or trapping that they would bring is left out.", "The study in r²SCAN has these doubts. A separate search, for the crystal's doping limits, found this defect lower, with a formation energy at the valence-band top of 3.37 eV at a charge of +2. So which charges are stable isn't settled, nor is any level or energy that this undercuts. The hybrid ran only on its structures, so a level beside a charge of +2 isn't settled here either.", "As the Fermi level rises through the gap, the defect's charge seems to go from +1 to 0. (+1/0) is shallow: no deeper state of its electron was found, and a hydrogen-like model with a calculated band mass of 0.24 free-electron masses binds it by under 0.01 eV. No negative state was found to be stable in the gap.", "Counting from the valence-band top, the study from r²SCAN's energies, in the same gap, has (+1/0) shallow, under 0.01 eV from the conduction-band bottom by a hydrogen-like model.", "At a charge of +1, it has 2 Bi at 2.75 Å, 4 O at 2.95 Å and 2 Dy at 3.06 Å, where O had 2 Bi at 2.24 Å, 2 Dy at 2.39 Å and 4 O at 2.76 Å, and lies 0.8 Å off the site, and 2 Bi atoms have moved 0.8 Å away from the defect's site.", "At a charge of −1 the extra electrons spread widely from each of the search's usual starting structures that settled in PBEsol, whose conduction band lies too low. So four distorted starting structures were relaxed again at a k-point where that band lies 0.63 eV higher. The lowest structure that kept those electrons localised gave no such state back at the usual k-point, with its atoms held. A DX centre isn't ruled out.", "The remaining notes are on the crystal's structure and ground state.", "The ground state's band edges weren't searched for again with spin–orbit coupling, so its gap with that may be too wide."], "on_the_method": {"known_error": "This sort of defect wasn't checked systematically, but donors' levels deeper than 0.1 eV were 0.3 eV from measured ones on average, and anion vacancies' 0.5 eV."}}, "run_times": {"this_property": ["Our DFT code, r²SCAN single point, 2 runs (8 atoms): 6 s (64 k-points) and 8 s (256 k-points) on 4 vCPUs (AMD EPYC).", "Our DFT code, HSE06 single point with band energies (8 atoms, 64 k-points, bands at 1 k-point): 21 s on 16 vCPUs (AMD EPYC).", "Our DFT code, r²SCAN single point with band energies (8 atoms, 128 k-points, bands at 4 k-points): 7 s on 4 vCPUs (AMD EPYC).", "Our DFT code, r²SCAN DFPT Γ-point phonons, permittivity and Born charges with their ground state (8 atoms, 100 k-points, 400-point k-mesh for the field's response in a reduced basis, 864-point k-mesh for the sum of the electric susceptibility): 1.9 min on 16 vCPUs (AMD EPYC).", "pydefect, finite-size charge corrections, 11 runs: 2 to 3 s each on 4 vCPUs, summing to 27 s.", "Its runs, timed or not, include those on the perfect crystal, and the semilocal search for the defect's structures."]}}